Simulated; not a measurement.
{"material": "amorphous SiO₂/largely crystalline HfO₂ with an oxide layer of 75% Ti and 25% V", "family": "dipole layers between amorphous silica and largely crystalline hafnia", "design": {"dopant": "V", "codopant": "Ti", "share": 75}, "added_cations_1e14_per_cm2": {"Ti": 5.44, "V": 1.81}, "method": "Learned potentials made this structure. NEP89 quenched the two films, and PET-MAD relaxed them, and then, with every mass set to 25 u, melted the middle of the stack at 5000 K, held it at 3200 K for 4.5 ps, cooled it to 1400 K in 9 ps and then to 100 K, and relaxed it. r²SCAN at 500 eV (PAW, Γ point, dipole correction) then relaxed it for up to 12 steps, towards 0.12 eV/Å. Atoms tagged 0 stayed where the potentials put them, and those tagged 2 moved as one body. The undoped stacks' and crystalline oxides' values were calculated beforehand in the DFT code, with the same PAW files. A threshold shift is the vacuum step of a blank, which is the same stack with a layer of HfO₂, less this stack's.", "check_against_measurements": "This method missed its check: for six elements, differences between mean shifts were 0.32 V off, where 0.25 was allowed and predicting no change gives 0.44. That supports a large change's direction, and not its size. The other quantities are unchecked. Measured with Ti alone, in other stacks: about +0.25 V for 1 nm of its oxide (Maeng et al., Applied Physics Letters 96, 082905, 2010). No measured shift was compared for V.", "limits": "There is no silicon channel, gate metal or fixed charge, and the layer was put at the interface by hand. The potentials have no explicit long-range electrostatics. PET-MAD's energies favour large dipoles more than r²SCAN's do, so it probably exaggerates differences between layers. The slab's free faces can set its gap. The melt's height is fixed by an assumed volume for each oxide, which the added thickness mostly repeats.", "note": "This is one small glass. Its step scatters from glass to glass by 0.6 to 1.2 V, depending on the layer, so only the mean of many is a prediction. A state's shares are as the DFT code divides it among the atoms, and another division would give other shares.", "zero_of_the_shifts": "The blank only adds HfO₂ to HfO₂, which should shift nothing, yet its vacuum step lies 0.26 ± 0.05 V from that of the stack with no layer, for an unknown cause. So the zero of these shifts is unsure by about that much, and those from the blank were mostly more negative than the measured ones. This layer's mean shift is negative from the blank and positive from the stack with no layer, so the calculation doesn't show which way it moves a threshold.", "threshold_shift_of_all_cells_V": {"mean": -0.18, "standard_error": 0.066, "cells": 126, "mean_from_the_stack_with_no_layer": 0.095}, "r2SCAN": {"vacuum_step_hafnia_less_silica_eV": -1.419, "slab_gap_eV": 2.135, "highest_filled_state_shares": {"Si": 0.0, "O": 0.95, "Hf": 0.05, "Ti": 0.0, "V": 0.0}, "lowest_empty_state_shares": {"Si": 0.0, "O": 0.21, "Hf": 0.02, "Ti": 0.03, "V": 0.74}, "threshold_shift_V": 0.014, "largest_force_left_eV_per_angstrom": 0.092, "dopants": {"Ti": {"effective_coordination_number": 4.29, "oxygen_bond_angstrom": 1.863, "share_of_its_oxygens_on_Si": 0.29, "share_of_its_oxygens_on_Hf": 0.52}, "V": {"effective_coordination_number": 4.39, "oxygen_bond_angstrom": 1.765, "share_of_its_oxygens_on_Si": 0.0, "share_of_its_oxygens_on_Hf": 0.75}}, "Si_O_Si_bridges": 45, "oxygens_on_one_Si": 6, "O_O_bonds": 0}, "structure_from_the_learned_potentials": {"cell_angstrom": [10.5, 10.5, 29.0], "elements": "Si O Si O O Si Si O Si O O O O Si O Si O O O O Si O Si O O Si Si Si O O O O Si O O Si O O O Si O O O Si O Si O O O O O O O Si Si O O O O O O O Si Si Si O Si O O Si O O O Hf O O O Hf Hf O Hf O O O O O O O O O O Hf O O O Hf O O O Hf O O O O O Hf O O O Hf O Hf O Hf Hf O Hf O O O O O Hf Hf O Hf Hf O O O Hf O Hf Hf O O Hf O O O Hf O Hf Hf O Ti O O V O O O O O O O O O V Ti O Ti Ti Ti O O O Ti O", "tags": "0000110001101111111110100001111010101101010011010100110011100000000011001221112122121221222111111121221122212212212212111222111122122112212221111111111111111111111111111", "positions_angstrom": [[4.75, 7.036, 8.614], [2.42, 5.132, 5.868], [0.911, 1.338, 6.132], [9.968, 1.146, 5.364], [8.349, 1.298, 12.178], [7.328, 5.618, 9.285], [4.015, 5.354, 6.245], [6.361, 6.863, 8.824], [9.177, 10.267, 5.796], [10.061, 8.052, 9.608], [3.986, 9.987, 14.253], [8.077, 5.046, 7.966], [2.074, 4.208, 12.426], [4.139, 1.027, 11.02], [6.472, 4.559, 10.257], [9.581, 8.697, 11.016], [3.08, 4.605, 10.071], [9.259, 7.59, 12.161], [4.547, 0.904, 9.45], [1.98, 8.822, 9.592], [1.659, 4.704, 9.336], [4.184, 5.686, 7.854], [1.879, 9.495, 11.084], [8.884, 2.545, 8.078], [4.571, 6.675, 5.457], [6.017, 2.934, 6.22], [1.333, 4.062, 6.461], [8.249, 0.66, 10.705], [0.329, 9.605, 11.547], [8.185, 6.656, 15.298], [2.645, 0.406, 11.124], [9.097, 10.41, 7.436], [0.502, 4.002, 11.972], [2.568, 8.235, 5.476], [3.982, 2.582, 11.464], [8.727, 3.839, 7.105], [8.225, 9.546, 10.803], [7.058, 1.182, 9.737], [7.56, 3.459, 6.016], [8.765, 6.091, 11.868], [10.188, 4.301, 6.468], [6.123, 3.341, 12.804], [1.618, 2.688, 5.626], [0.97, 7.788, 8.829], [1.358, 6.246, 9.004], [9.251, 1.927, 13.408], [4.386, 8.223, 7.553], [10.489, 2.642, 12.62], [6.209, 0.022, 7.472], [9.654, 0.944, 9.898], [0.701, 8.116, 7.294], [10.209, 9.089, 5.276], [0.553, 4.04, 10.331], [3.415, 4.063, 11.533], [6.171, 10.5, 5.842], [0.667, 1.459, 7.732], [8.547, 6.013, 10.266], [7.305, 5.682, 12.495], [4.171, 7.263, 10.107], [5.818, 1.536, 5.381], [7.659, 10.104, 5.266], [1.819, 3.884, 7.983], [4.148, 8.184, 5.93], [5.887, 1.155, 8.582], [1.2, 8.951, 5.99], [4.926, 4.071, 5.828], [9.696, 1.158, 8.322], [5.078, 9.391, 5.341], [9.955, 5.149, 12.411], [6.21, 4.647, 11.876], [1.77, 10.483, 6.002], [5.759, 2.565, 7.791], [3.156, 9.38, 16.836], [4.298, 2.496, 23.309], [0.297, 9.499, 21.721], [7.02, 4.094, 20.136], [5.744, 2.37, 18.281], [2.668, 9.753, 18.808], [6.964, 7.745, 22.206], [9.604, 7.646, 19.672], [4.3, 5.994, 23.308], [3.154, 0.746, 23.731], [1.632, 8.411, 19.852], [5.597, 7.744, 23.679], [1.24, 4.343, 20.17], [0.3, 5.998, 21.721], [5.548, 9.498, 21.723], [0.598, 5.701, 17.884], [0.345, 4.245, 23.676], [8.074, 2.495, 21.918], [8.076, 5.996, 21.916], [4.793, 4.142, 17.09], [4.265, 8.363, 18.99], [1.351, 4.829, 14.982], [5.546, 6.201, 17.498], [6.245, 5.833, 19.428], [8.67, 9.32, 16.236], [4.192, 0.387, 19.697], [8.404, 4.246, 23.729], [10.093, 5.652, 19.61], [5.545, 2.497, 21.722], [3.156, 7.746, 23.73], [2.754, 2.5, 18.919], [0.677, 10.009, 17.857], [0.294, 2.494, 21.718], [9.549, 2.494, 23.306], [3.153, 4.246, 23.734], [6.708, 4.233, 16.018], [5.595, 4.245, 23.678], [9.552, 9.495, 23.309], [6.906, 0.748, 20.122], [9.549, 5.994, 23.306], [0.348, 0.747, 23.678], [2.703, 8.56, 14.549], [1.713, 4.246, 22.205], [2.826, 9.497, 21.919], [10.327, 10.246, 16.003], [5.548, 5.995, 21.721], [4.365, 4.626, 14.783], [6.685, 7.76, 20.067], [5.901, 8.463, 15.421], [8.406, 0.748, 23.733], [4.3, 9.496, 23.308], [6.963, 0.746, 22.208], [4.662, 4.485, 19.151], [10.338, 9.471, 19.686], [5.788, 9.582, 19.644], [9.528, 1.02, 19.503], [2.823, 2.497, 21.92], [2.827, 5.995, 21.919], [4.427, 2.471, 19.795], [5.596, 0.747, 23.68], [1.712, 0.745, 22.204], [4.729, 8.11, 17.008], [5.053, 2.418, 15.961], [8.075, 9.496, 21.925], [1.714, 7.746, 22.205], [5.929, 9.937, 17.613], [8.406, 7.743, 23.732], [0.347, 7.747, 23.677], [6.962, 4.246, 22.205], [1.498, 0.586, 20.113], [7.964, 2.284, 19.192], [0.754, 2.474, 19.47], [9.472, 3.658, 19.312], [7.659, 8.386, 15.044], [4.601, 5.168, 11.998], [2.584, 8.543, 12.206], [2.988, 5.489, 15.051], [7.876, 1.615, 17.264], [0.8, 2.909, 17.357], [3.307, 7.09, 15.916], [2.886, 4.701, 16.817], [6.473, 0.937, 14.792], [9.609, 4.452, 16.218], [8.082, 5.748, 18.351], [5.206, 8.126, 12.68], [9.913, 0.981, 14.524], [0.803, 4.455, 16.705], [3.978, 7.223, 11.962], [8.258, 2.932, 14.212], [8.081, 5.357, 16.519], [5.672, 9.944, 13.526], [6.469, 2.872, 14.549], [7.441, 9.262, 13.518], [5.254, 0.351, 11.984], [2.954, 6.631, 13.602], [6.237, 1.092, 16.768], [0.88, 9.045, 14.927]]}, "structure_after_r2SCAN": {"cell_angstrom": [10.5, 10.5, 29.0], "elements": "Si O Si O O Si Si O Si O O O O Si O Si O O O O Si O Si O O Si Si Si O O O O Si O O Si O O O Si O O O Si O Si O O O O O O O Si Si O O O O O O O Si Si Si O Si O O Si O O O Hf O O O Hf Hf O Hf O O O O O O O O O O Hf O O O Hf O O O Hf O O O O O Hf O O O Hf O Hf O Hf Hf O Hf O O O O O Hf Hf O Hf Hf O O O Hf O Hf Hf O O Hf O O O Hf O Hf Hf O Ti O O V O O O O O O O O O V Ti O Ti Ti Ti O O O Ti O", "tags": "0000110001101111111110100001111010101101010011010100110011100000000011001221112122121221222111111121221122212212212212111222111122122112212221111111111111111111111111111", "positions_angstrom": [[4.75, 7.036, 8.614], [2.42, 5.132, 5.868], [0.911, 1.338, 6.132], [9.968, 1.146, 5.364], [8.333, 1.211, 12.139], [7.329, 5.618, 9.276], [4.015, 5.354, 6.245], [6.361, 6.863, 8.824], [9.177, 10.267, 5.796], [10.063, 8.001, 9.611], [4.013, 9.896, 14.144], [8.077, 5.046, 7.966], [2.079, 4.146, 12.39], [4.136, 0.989, 10.989], [6.466, 4.55, 10.218], [9.575, 8.656, 11.008], [3.093, 4.591, 10.061], [9.271, 7.548, 12.158], [4.527, 0.89, 9.415], [1.963, 8.842, 9.576], [1.673, 4.711, 9.328], [4.184, 5.686, 7.854], [1.864, 9.475, 11.083], [8.884, 2.545, 8.078], [4.571, 6.675, 5.457], [6.017, 2.934, 6.22], [1.333, 4.062, 6.461], [8.242, 0.598, 10.661], [0.312, 9.582, 11.536], [8.227, 6.496, 15.122], [2.643, 0.378, 11.133], [9.097, 10.41, 7.436], [0.503, 3.965, 11.938], [2.568, 8.235, 5.476], [3.992, 2.54, 11.442], [8.727, 3.839, 7.105], [8.217, 9.485, 10.737], [7.054, 1.165, 9.725], [7.56, 3.459, 6.016], [8.77, 6.049, 11.863], [10.188, 4.301, 6.468], [6.176, 3.266, 12.699], [1.618, 2.688, 5.626], [0.97, 7.788, 8.829], [1.398, 6.256, 8.998], [9.273, 1.839, 13.322], [4.386, 8.223, 7.553], [10.482, 2.586, 12.532], [6.209, 0.022, 7.472], [9.654, 0.916, 9.89], [0.701, 8.116, 7.294], [10.209, 9.089, 5.276], [0.555, 4.05, 10.304], [3.426, 4.015, 11.507], [6.171, 10.5, 5.842], [0.667, 1.459, 7.732], [8.548, 5.988, 10.264], [7.303, 5.643, 12.476], [4.124, 7.244, 10.078], [5.818, 1.536, 5.381], [7.659, 10.104, 5.266], [1.819, 3.884, 7.983], [4.148, 8.184, 5.93], [5.887, 1.155, 8.582], [1.2, 8.951, 5.99], [4.926, 4.071, 5.828], [9.696, 1.158, 8.322], [5.078, 9.391, 5.341], [9.96, 5.105, 12.402], [6.219, 4.614, 11.835], [1.77, 10.483, 6.002], [5.759, 2.565, 7.791], [3.222, 9.215, 16.634], [4.371, 2.296, 23.102], [0.371, 9.3, 21.514], [7.086, 3.896, 19.933], [5.81, 2.172, 18.109], [2.728, 9.596, 18.621], [7.037, 7.546, 21.999], [9.675, 7.444, 19.482], [4.374, 5.795, 23.101], [3.228, 0.547, 23.524], [1.702, 8.233, 19.645], [5.67, 7.545, 23.471], [1.321, 4.136, 19.954], [0.373, 5.798, 21.513], [5.622, 9.299, 21.515], [0.646, 5.534, 17.687], [0.418, 4.046, 23.468], [8.147, 2.296, 21.71], [8.15, 5.797, 21.708], [4.791, 3.964, 16.923], [4.315, 8.199, 18.806], [1.331, 4.679, 14.843], [5.578, 6.019, 17.327], [6.302, 5.638, 19.237], [8.694, 9.17, 16.103], [4.269, 0.199, 19.529], [8.478, 4.047, 23.521], [10.159, 5.451, 19.412], [5.619, 2.298, 21.515], [3.229, 7.547, 23.523], [2.83, 2.267, 18.666], [0.753, 9.842, 17.686], [0.368, 2.295, 21.511], [9.623, 2.295, 23.098], [3.227, 4.047, 23.526], [6.709, 4.075, 15.873], [5.669, 4.045, 23.471], [9.626, 9.296, 23.102], [6.99, 0.544, 19.919], [9.622, 5.795, 23.098], [0.421, 0.548, 23.47], [2.72, 8.479, 14.518], [1.786, 4.047, 21.998], [2.899, 9.298, 21.711], [10.317, 10.157, 15.894], [5.622, 5.796, 21.514], [4.374, 4.516, 14.65], [6.739, 7.566, 19.863], [5.935, 8.307, 15.257], [8.48, 0.548, 23.526], [4.373, 9.297, 23.1], [7.036, 0.547, 22.0], [4.713, 4.284, 18.978], [10.399, 9.265, 19.492], [5.858, 9.395, 19.448], [9.6, 0.837, 19.281], [2.896, 2.298, 21.713], [2.9, 5.796, 21.711], [4.475, 2.271, 19.609], [5.669, 0.548, 23.473], [1.786, 0.546, 21.996], [4.786, 7.905, 16.853], [5.066, 2.255, 15.801], [8.148, 9.297, 21.717], [1.788, 7.547, 21.997], [5.99, 9.749, 17.424], [8.479, 7.544, 23.525], [0.42, 7.548, 23.469], [7.035, 4.047, 21.997], [1.568, 0.402, 19.92], [8.03, 2.1, 18.996], [0.825, 2.278, 19.241], [9.536, 3.47, 19.109], [7.699, 8.24, 14.882], [4.613, 5.113, 11.977], [2.566, 8.492, 12.176], [2.984, 5.354, 14.921], [7.941, 1.434, 17.068], [0.834, 2.687, 17.138], [3.318, 6.922, 15.821], [2.889, 4.543, 16.663], [6.512, 0.788, 14.653], [9.614, 4.254, 16.058], [8.126, 5.57, 18.165], [5.211, 8.034, 12.588], [9.946, 0.867, 14.396], [0.814, 4.264, 16.528], [3.943, 7.159, 11.91], [8.287, 2.822, 14.155], [8.113, 5.192, 16.336], [5.685, 9.837, 13.428], [6.498, 2.735, 14.427], [7.468, 9.153, 13.389], [5.27, 0.292, 11.91], [2.918, 6.544, 13.527], [6.283, 0.918, 16.603], [0.895, 8.964, 14.836]]}, "run_times": ["melt and quench of 2 cells with the learned potential PET-MAD, 64 runs (169 atoms): 1,965 to 6,290 s each on 4 vCPUs (AMD EPYC, Intel Xeon).", "r²SCAN relaxation, 128 runs (169 atoms): 113 to 1,026 s each on 16 vCPUs (AMD EPYC, Intel Xeon).", "HSE06 single point, 4 runs (169 atoms): 698 to 1,092 s each on 16 vCPUs (AMD EPYC, Intel Xeon)."]}